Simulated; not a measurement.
{"formula": "C17H15N3O4S", "space_group": "P-1", "property": "doping limits", "method": {"name": "r²SCAN+rVV10 supercells of the charged native defects, at one k-point, corrected for their size, and set against HSE06's band edges", "program": "VASP 6.6.1, with our DFT code for the band edges and the permittivity, and pydefect 0.10.1 for the correction", "known_error": "Where two crystals' limits differed by 0.75 eV or more, the one with the lower value had reached the higher measured carrier density in 26 of 26 p-type pairs, mostly against three oxides, and 36 of 47 n-type ones, and in wide gaps the limits can be too hopeful by 0.7 eV or more."}, "notes": ["A limit is the Fermi level at which the first of these native defects costs nothing, and says nothing of whether a dopant dissolves or is shallow.", "The remaining notes are on the crystal's structure and ground state.", "In a crystal of molecules, the gap in r²SCAN+rVV10 was typically 35 to 45% narrower than by G₀W₀ in our tests."], "structure": {"cell": {"a": 7.159, "b": 9.186, "c": 12.96, "alpha": 67.66, "beta": 85.75, "gamma": 73.79}, "sites": [["C", "2i", 0.0143, 0.2734, 0.2995], ["C", "2i", 0.0929, 0.1124, 0.3527], ["C", "2i", 0.0783, 0.6198, 0.643], ["C", "2i", 0.185, 0, 0.2951], ["C", "2i", 0.2084, 0.3857, 0.6145], ["C", "2i", 0.2077, 0.7996, 0.9095], ["C", "2i", 0.2216, 0.5253, 0.5205], ["C", "2i", 0.2678, 0.3507, 0.9862], ["C", "2i", 0.2791, 0.2278, 0.6157], ["C", "2i", 0.2791, 0.288, 0.9029], ["C", "2i", 0.3124, 0.5082, 0.4256], ["C", "2i", 0.3692, 0.2118, 0.521], ["C", "2i", 0.3862, 0.3494, 0.4293], ["C", "2i", 0.3794, 0.8345, 0.058], ["C", "2i", 0.3865, 0.7719, 0.9745], ["C", "2i", 0.4346, 0.3198, 0.0474], ["C", "2i", 0.4548, 0.1936, 0.8809], ["H", "2i", 0.0911, 0.0599, 0.4432], ["H", "2i", 0.0224, 0.3278, 0.2099], ["H", "2i", 0.1035, 0.9101, 0.3084], ["H", "2i", 0.0794, 0.872, 0.9357], ["H", "2i", 0.1303, 0.4222, 1.0033], ["H", "2i", 0.1931, 0.0658, 0.2056], ["H", "2i", 0.2243, 0.8611, 0.8202], ["H", "2i", 0.185, 0.682, 0.9205], ["H", "2i", 0.2649, 0.121, 0.686], ["H", "2i", 0.3314, 0.9297, 0.3307], ["H", "2i", 0.2413, 0.9056, 0.0756], ["H", "2i", 0.3274, 0.6122, 0.3528], ["H", "2i", 0.4274, 0.0916, 0.5186], ["H", "2i", 0.427, 0.3693, 0.1118], ["H", "2i", 0.4622, 0.1426, 0.8173], ["O", "2i", 0.0534, 0.183, 0.8153], ["O", "2i", 0.0922, 0.57, 0.1395], ["O", "2i", 0.4582, 0.8161, 0.6654], ["O", "2i", 0.4779, 0.5575, 0.7422], ["N", "2i", 0.1145, 0.4475, 0.6928], ["N", "2i", 0.1403, 0.6659, 0.541], ["N", "2i", 0.49, 0.3236, 0.3341], ["S", "2i", 0.0689, 0.3296, 0.8248]], "relaxed_in": "r²SCAN+rVV10", "starting_structure": "a measured one from the Crystallography Open Database"}, "values": {"host_band_gap_eV": 2.93, "p_type_limit_above_valence_band_eV": null, "n_type_limit_below_conduction_band_eV": null, "growth_for_these_limits": "the only one that competing phases leave"}, "ground_state": {"method": "r²SCAN+rVV10", "program": "our DFT code", "energy_above_hull_meV_per_atom": 319, "magnetic_order": "none"}, "notes_on_the_results": {"notes": ["The limits are from vacancies of C, H, O, N and S; interstitial C, H, O, N and S; the antisites C on H, C on O, C on N, C on S, H on C, H on O, H on N, H on S, O on C, O on H, O on N, O on S, N on C, N on H, N on O, N on S, S on C, S on H, S on O and S on N. Of the sites of C, H and O, only three each were calculated. Net charges are in brackets, with any spin. The elements' usual charges are no guide here, so each is taken with its electrons paired at growing charges of both signs, up to one that is too great for it, and beyond 4 only as far as its ions' full charges lead. Unpaired electrons are tried where one of those states has a level for them. A listed state needn't be the defect's stable one anywhere in the gap, and at a high charge may include carriers that the host traps beside it. A defect that rebuilds its bonds in a way that wasn't calculated may cost less, which would make a limit too hopeful. The supercell has 160 atoms, and its images lie 9.9 Å apart. There, at one mean-value k-point, away from Γ, VASP relaxed 621 defect structures with PBEsol, and then, with r²SCAN+rVV10, each defect's best at each charge that it held. A relaxation stops, often at its first step in the second functional, once it is predicted to gain under 4 meV more in the first or 8 meV in the second, and that gain is counted. One that runs out of steps may have up to 50 meV left. The size correction (after Kumagai and Oba) uses a static permittivity of 2.9 to 4.4 by axis.", "Aligned by the mean electrostatic potential, HSE06's valence-band top lies 0.32 eV below r²SCAN+rVV10's, and its conduction-band bottom 0.43 eV above r²SCAN+rVV10's, whose gap is 2.18 eV with the supercell's settings. HSE06 can make a gap this wide too narrow, and both limits too hopeful. In our tests the limits were up to 0.7 eV too hopeful in main-group oxides and nitrides, and the gaps fell shortest in salts, while those of titanates and a tantalate were about right. The chemical potentials are bounded by the crystal's competing phases, calculated in our DFT code with r²SCAN+rVV10 at 0 K, and by H₂, N₂ and O₂ at 1000 K and 1 bar, with free energies from CODATA and the NIST-JANAF tables. Any lower form of its own formula is ignored. These energies put the crystal 319 meV per atom above its competing phases of other formulas, so it is taken as level with them, which narrows the chemical potentials' range or fixes them. No growth is in equilibrium with so unstable a crystal. Its own atoms' chemical potentials are on average 0.32 eV higher than those that are used, and one element's may be many times that, which could shift a limit either way.", "p-type limit: not settled, since the atoms didn't settle around one form of C on N (+), which might pin first. The structures that did settle put it at 2.27 eV or more, counted from the valence-band top into the gap. With the Fermi level at that value, S on N (+) costs nothing. This is with chemical potentials, counted from the elements at 0 K, of 0.00 eV for C, −0.39 eV for H, −2.43 eV for O, −0.48 eV for N and −0.09 eV for S, in equilibrium with elemental C, solid H₂O from the Materials Project, solid (NH₄)₂S₅ from the Materials Project, solid (NH₄)₂S from OQMD and solid (NH₄)₂CO₃·H₂O from OQMD. By these energies the crystal can't form from H₂, N₂ and O₂ at 1000 K and 1 bar (−0.71 eV for H, −1.03 eV for N and −1.10 eV for O). The limit depends on how stable solid (NH₄)₂S and solid (NH₄)₂CO₃·H₂O really are, for which only a predicted structure was used.", "In that growth, with the Fermi level at the valence-band top, the formation energies, in the order in which the donors would pin it, are −2.27 eV for S on N (+), −1.78 eV for H on O (+), −1.22 eV for N on C (+), −1.16 eV for interstitial H (+), −0.78 eV for the O vacancy (+, spin 1/2), −0.44 eV for S on O (+, spin 1/2), −0.18 eV for O on N (+), 0.89 eV for S on O (2+), 0.60 eV for S on H (+), 0.79 eV for the N vacancy (+), 0.94 eV for S on C (+, spin 1/2), 2.02 eV for H on N (2+), 1.05 eV for the H vacancy (+), 2.30 eV for S on C (2+), 1.28 eV for H on N (+, spin 1/2), 1.86 eV for O on H (+), 3.90 eV for O on C (2+), 4.36 eV for interstitial S (2+), 2.21 eV for interstitial N (+), 2.21 eV for H on C (+), 4.54 eV for N on H (2+), 2.61 eV for N on O (+), 2.67 eV for H on S (+), 2.93 eV for interstitial S (+, spin 1/2), 2.94 eV for C on N (+), 3.00 eV for O on C (+, spin 1/2) and 3.55 eV for N on H (+, spin 1/2). Where a defect costs more at a greater charge, by these energies it never takes that charge with the Fermi level in the gap. For interstitial C (2+), a lower form of interstitial N (+), a lower form of interstitial S (2+), C on H (+), C on O (2+), a lower form of H on N (2+), a lower form of O on C (2+), a lower form of O on H (+), a lower form of N on H (2+), a lower form of N on O (+) and a lower form of S on C (2+) there is only a rough estimate from PBEsol, by which each would pin the Fermi level later. S on N (+) has 2 O at 1.43 Å and 1 C at 1.71 Å, where N had 2 O at 1.23 Å and 1 C at 1.46 Å, and lies 0.7 Å off the site, and one O atom has moved 0.9 Å off its site.", "n-type limit: not settled, since a calculation gave no energy for the S vacancy (2−), which might pin first. The structures that did settle put it at 3.12 eV or more, counted from the conduction-band bottom into the gap. With the Fermi level at that value, C on N (−) costs nothing. This is in the same growth. The limit depends on how stable solid (NH₄)₂S and solid (NH₄)₂CO₃·H₂O really are, for which only a predicted structure was used.", "In that growth, with the Fermi level at the conduction-band bottom, the formation energies, in the order in which the acceptors would pin it, are −3.12 eV for C on N (−), −2.30 eV for S on N (−), −1.93 eV for H on N (−, spin 1/2), −1.03 eV for H on O (−), −0.40 eV for H on N (2−), 0.46 eV for C on S (2−), 0.39 eV for interstitial H (−), 0.40 eV for the N vacancy (−), 0.58 eV for O on H (−), 0.69 eV for S on H (−), 0.72 eV for O on N (−), 0.78 eV for N on O (−), 1.73 eV for the C vacancy (2−), 0.89 eV for H on C (−), 0.97 eV for the C vacancy (−, spin 1/2), 1.10 eV for C on S (−, spin 1/2), 3.58 eV for interstitial C (2−), 3.63 eV for N on H (2−), 1.95 eV for the H vacancy (−), 2.20 eV for N on H (−, spin 1/2), 2.29 eV for interstitial N (−), 4.95 eV for C on O (2−), 2.54 eV for N on S (−), 2.92 eV for interstitial C (−, spin 1/2), 8.30 eV for O on S (2−), 4.21 eV for C on H (−), 4.47 eV for C on O (−, spin 1/2) and 8.09 eV for O on S (−, spin 1/2). Where a defect costs more at a greater charge, by these energies it never takes that charge with the Fermi level in the gap. For a lower form of interstitial C (2−), a lower form of interstitial H (−), interstitial O (2−), a lower form of interstitial N (−), interstitial S (2−), a lower form of C on H (−), a lower form of H on C (−), H on S (−), H on S (3−) and a lower form of N on H (2−) there is only a rough estimate from PBEsol, by which each would pin the Fermi level later. C on N (−) has 2 O at 1.27 Å and 1 C at 1.53 Å, where N had 2 O at 1.23 Å and 1 C at 1.46 Å.", "The C vacancy (2+), the C vacancy (+), the H vacancy (3+), the H vacancy (2+), the O vacancy (2+), the N vacancy (3+), the N vacancy (2+), the S vacancy (2+), the S vacancy (+), interstitial C (4+), interstitial C (3+), interstitial H (3+), interstitial H (2+), interstitial O (2+), interstitial O (+), interstitial N (3+), interstitial N (2+), interstitial S (4+), interstitial S (3+), C on H (3+), C on H (2+), C on O (4+), C on N (3+), C on N (2+), C on S (2+), C on S (+), H on C (3+), H on C (2+), H on O (3+), H on O (2+), H on N (4+), H on N (3+), H on S (3+), H on S (2+), O on C (4+), O on C (3+), O on H (3+), O on H (2+), O on N (3+), O on N (2+), O on S (2+), O on S (+), N on C (3+), N on C (2+), N on H (4+), N on H (3+), N on O (3+), N on O (2+), N on S (+), S on C (4+), S on C (3+), S on H (3+), S on H (2+), S on O (4+), S on O (3+), S on N (3+) and S on N (2+) are left out, since each doesn't hold that charge here, and takes electrons from the valence band or from distant atoms. The C vacancy (4−), the C vacancy (3−), the H vacancy (3−), the H vacancy (2−), the O vacancy (2−), the O vacancy (−), the N vacancy (3−), the N vacancy (2−), the S vacancy (4−), the S vacancy (3−), interstitial C (4−), interstitial C (3−), interstitial H (3−), interstitial H (2−), interstitial O (4−), interstitial O (3−), interstitial N (3−), interstitial N (2−), interstitial S (4−), interstitial S (3−), C on H (3−), C on H (2−), C on O (4−), C on O (3−), C on N (3−), C on N (2−), C on S (4−), C on S (3−), H on C (3−), H on C (2−), H on O (3−), H on O (2−), H on N (4−), H on N (3−), H on S (5−), H on S (4−), O on C (2−), O on C (−), O on H (3−), O on H (2−), O on N (3−), O on N (2−), O on S (4−), O on S (3−), N on C (−), N on H (4−), N on H (3−), N on O (3−), N on O (2−), N on S (3−), N on S (2−), S on C (2−), S on C (−), S on H (3−), S on H (2−), S on O (2−), S on O (−), S on N (3−) and S on N (2−) are left out, since each doesn't hold that charge here, and gives electrons to the conduction band or to distant atoms. Whether a defect holds a charge was tested only in PBEsol or r²SCAN, so a state that is left out might be held with the Fermi level between r²SCAN's band edge and HSE06's. One of the runs for each of S on C (2+), C on H (−), O on H (−) and O on S (2−) gave no usable energy, so a cheaper form may have been missed. A hole or an electron in a wide orbital that is made of a band's own states is taken to move with that band's edge from r²SCAN to HSE06. The formation energies above include that change, which is 0.65 eV for interstitial S (2+), 0.65 eV for H on C (+), 0.65 eV for H on S (+), 0.65 eV for N on O (+), 0.65 eV for S on C (2+), 0.65 eV for S on O (2+), 0.86 eV for the H vacancy (−) and 0.86 eV for H on N (2−).", "The remaining notes are on the crystal's structure and ground state.", "Its volume ends 9% smaller than in the measured structure from which it began. The calculation leaves out thermal and zero-point expansion."]}, "run_times": {"this_property": ["Our DFT code, r²SCAN single point, 2 runs (80 atoms): 23 s (18 k-points) and 38 s (64 k-points) on 16 vCPUs (Intel Xeon).", "Our DFT code, r²SCAN single point with band energies, 4 runs (80 atoms): from 25 s (24 k-points, bands at 4 k-points) to 46 s (18 k-points, bands at 15 k-points) on 16 vCPUs (Intel Xeon), summing to 2.5 min.", "Our DFT code, HSE06 single point with band energies (80 atoms, 12 k-points, bands at 2 k-points): 5.9 min on 32 vCPUs (Intel Xeon).", "Our DFT code, r²SCAN DFPT Γ-point phonons, permittivity and Born charges with their ground state (80 atoms, 24 k-points, further k-points of its own for the field's response): 11 min on 16 vCPUs (Intel Xeon).", "pydefect, finite-size charge corrections, 676 runs: 2 to 4 s each on 4 vCPUs, summing to 29 min.", "Our DFT code, r²SCAN DFPT permittivity and Born charges with their ground state (80 atoms, 24 k-points, further k-points of its own for the field's response): 56 s on 16 vCPUs (Intel Xeon).", "Our DFT code, RPA@r²SCAN dielectric matrix at one q-point with its ground state (80 atoms, 2 k-points, 3,156 empty bands, 100 eV screening cutoff): 11 min on 16 vCPUs (Intel Xeon).", "Our DFT code, DD-RSH-CAM single point (80 atoms, 12 k-points): 4.3 min on 32 vCPUs (Intel Xeon).", "Our DFT code, DD-RSH-CAM's screened stand-in single point with band energies (80 atoms, 12 k-points, bands at 2 k-points): 5.9 min on 32 vCPUs (Intel Xeon).", "Its runs, timed or not, include those on the perfect crystal, and any on an element, but not those behind its hull of competing phases."]}}